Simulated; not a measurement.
{"formula": "Ba3Ge2N2", "space_group": "P2_1/m", "property": "Seebeck coefficient against doping and temperature", "of": {"carriers": "electrons"}, "method": {"name": "Boltzmann equation at a constant relaxation time, on HSE06's bands with spin–orbit coupling, as our own script fitted them to its levels and r²SCAN's", "program": "The DFT code and BoltzTraP2 26.3.1", "known_error": "In our tests on five undoped semimetals at 300 K, it had the wrong sign in two, and missed the measured coefficients by 8 to 79 μV/K, while it gave another, Fe₂VAl, a false gap of about 1 eV. In later tests with the DFT code on ScAs and WSi₂, whose bands overlap by over 1 eV, it had the right signs, and missed their small coefficients by up to 7 μV/K. Our only test on a doped crystal whose bands overlap by over 0.1 eV in r²SCAN was Cu₃SbSe₄, which is really a semiconductor, and there it missed measured coefficients by up to 370 μV/K. Our checks add no k-points between the lines that a note describes, so a value can occasionally be off by several times what they show, above all where many bands cross near an edge, as in a supercell."}, "notes": ["Each mass is that of one parabolic band with as many electrons and the same conductivity or Seebeck coefficient. Those are of the electrons alone, and count the undoped crystal's own among them. The Seebeck mass is null where no such band was found.", "While one sign of carrier conducts, the coefficient depends on how the relaxation time changes with energy, and not on its length. The second set of values has scattering in proportion to the density of states, which in doped crystals missed measurements by more, nearly always falling short, and sometimes had the wrong sign. Among undoped semimetals it had the measured sign in CoSi, NbP, NbAs, TaAs and ScAs, but on r²SCAN's bands not in Fe₂VAl.", "Doping only moves the Fermi level in the static crystal's bands, which is crude at 10²¹ per cm³. Phonon drag and polarons are left out, and whether the crystal can be so doped or so heated isn't calculated."], "caution": "Some of these results are doubtful; see the notes after them.", "values": {"net_doping_per_cm3": [1e+18, 1e+19, 1e+20, 1e+21], "seebeck_coefficient_microvolt_per_K": {"300 K": [-5, -5, -5, -3], "600 K": [-10, -10, -10, -6], "900 K": [-16, -16, -15, -9]}, "seebeck_coefficient_with_scattering_by_density_of_states_microvolt_per_K": {"300 K": [-10, -10, -10, -6], "600 K": [-20, -20, -19, -12], "900 K": [-30, -29, -28, -17]}, "seebeck_coefficient_by_axis_microvolt_per_K": {"best conducting": {"300 K": [-5, -5, -5, -3], "600 K": [-11, -11, -10, -6], "900 K": [-16, -16, -15, -10]}, "second": {"300 K": [1, 1, 1, -2], "600 K": [0, 0, 0, -4], "900 K": [-4, -4, -4, -7]}, "third": {"300 K": [null, null, null, null], "600 K": [null, null, null, null], "900 K": [null, null, null, null]}}, "conductivity_over_relaxation_time_1e18_per_ohm_m_s": {"300 K": [94, 94, 95, 100], "600 K": [94, 94, 95, 100], "900 K": [93, 93, 94, 100]}, "conductivity_over_relaxation_time_by_axis_1e18_per_ohm_m_s": {"best conducting": {"300 K": [270, 270, 270, 300], "600 K": [270, 270, 270, 300], "900 K": [270, 270, 270, 290]}, "second": {"300 K": [9.4, 9.4, 9.4, 9.4], "600 K": [9.4, 9.4, 9.4, 9.5], "900 K": [9.4, 9.4, 9.4, 9.6]}, "third": {"300 K": [null, null, null, null], "600 K": [null, null, null, null], "900 K": [null, null, null, null]}}, "undoped_seebeck_coefficient_microvolt_per_K": {"300 K": -5, "600 K": -10, "900 K": -16}, "undoped_seebeck_coefficient_with_scattering_by_density_of_states_microvolt_per_K": {"300 K": -10, "600 K": -20, "900 K": -30}, "undoped_seebeck_coefficient_by_axis_microvolt_per_K": {"best conducting": {"300 K": -5, "600 K": -11, "900 K": -16}, "second": {"300 K": 1, "600 K": 0, "900 K": -4}, "third": {"300 K": null, "600 K": null, "900 K": null}}, "undoped_conductivity_over_relaxation_time_1e18_per_ohm_m_s": {"300 K": 94, "600 K": 94, "900 K": 93}, "undoped_conductivity_over_relaxation_time_by_axis_1e18_per_ohm_m_s": {"best conducting": {"300 K": 270, "600 K": 270, "900 K": 270}, "second": {"300 K": 9.4, "600 K": 9.4, "900 K": 9.4}, "third": {"300 K": null, "600 K": null, "900 K": null}}, "undoped_carriers_of_each_sign_per_cm3": {"300 K": 3.3e+21, "600 K": 3.3e+21, "900 K": 3.3e+21}, "fermi_level_above_the_conduction_band_bottom_eV": {"300 K": [0.49, 0.49, 0.5, 0.65], "600 K": [0.49, 0.49, 0.51, 0.66], "900 K": [0.5, 0.5, 0.51, 0.66]}, "conductivity_mass_in_electron_masses": {"300 K": [1.5, 1.5, 1.5, 1.6], "600 K": [1.5, 1.5, 1.5, 1.6], "900 K": [1.5, 1.5, 1.5, 1.6]}, "seebeck_mass_in_electron_masses": {"300 K": [0.34, 0.34, 0.34, null], "600 K": [0.36, 0.36, 0.35, 0.31], "900 K": [0.4, 0.4, 0.39, 0.32]}, "highest_power_factor_over_relaxation_time_1e10_W_per_m_K2_s": {"300 K": 0.24, "600 K": 0.98, "900 K": 2.3}, "doping_at_that_power_factor_per_cm3": {"300 K": 1e+17, "600 K": 1e+17, "900 K": 1e+17}, "seebeck_coefficient_at_that_power_factor_microvolt_per_K": {"300 K": -5, "600 K": -10, "900 K": -16}, "overlap_of_these_bands_eV": 1.54}, "structure": {"cell": {"a": 9.627, "b": 4.016, "c": 10.111, "beta": 113.66}, "sites": [["Ba", "2e", 0.0284, 0.25, 0.1738], ["Ba", "2e", 0.6158, 0.25, 0.8572], ["Ba", "2e", 0.8129, 0.25, 0.4415], ["Ge", "2e", 0.2469, 0.25, 0.8467], ["Ge", "2e", 0.4222, 0.25, 0.4452], ["N", "2e", 0.0702, 0.25, 0.6756], ["N", "2e", 0.181, 0.25, -0.0017]], "relaxed_in": "r²SCAN+rVV10", "starting_structure": "a measured one from the Crystallography Open Database"}, "ground_state": {"method": "r²SCAN+rVV10", "program": "dft", "energy_above_hull_meV_per_atom": 0, "magnetic_order": "none"}, "notes_on_the_results": {"notes": ["The bands are r²SCAN's, corrected by a fit to HSE06's own levels at 36 k-points. Near the edges the fit misses a point that is left out of it by about 4 meV, on average.", "The bands have an overlap of 1.54 eV, against an overlap of 1.32 eV in r²SCAN with spin–orbit coupling. A narrow gap or an overlap can change much with the method, and these results with it. HSE06 was made self-consistent on a thin k-mesh, which can widen a narrow gap by about 0.05 eV.", "Within 0.3 eV of their bottom, the conduction bands have minima at the zone-boundary point k = (0, 0.5, 0.5) (one valley, shared by 2 bands). Here k is in the reciprocal axes of the conventional cell. Valleys with a barrier of under 15 meV between them count as one. Where two bands cross, the interpolation can make the crossing look like a valley.", "The sums count the calculated bands' states within 1.2 eV of the band edges, with BoltzTraP2's limit on the Fermi function's argument (fd._FD_XMAX) set to 60. For the second set, our script finds the mean squared velocity at each energy in bins of 0.005 meV, on up to eight randomly shifted k-meshes.", "BoltzTraP2 interpolated the bands from 1,441 k-points that symmetry leaves distinct, and misses further points in and around the overlap by about 2 meV. The crystal's lattice planes lie up to 9.3 Å apart, so each k-point near a band edge was put on a line of 12 across the zone, at right angles to those planes. As a check, the sums were repeated with lines of half as many, and with a Fourier series that is smoother from one line to the next, and on a coarser mesh of the interpolated bands, each time with other random shifts. That changes the given tables of Seebeck coefficients and conductivities by 3% or less, with a coefficient's size taken as at least 86 μV/K and at most 500. The values along an axis are null wherever it conducts under 2% as well as the best, since the fit's errors of a few meV can exceed the bands' own dispersion along it.", "If the real crystal has a gap, even HSE06 may leave it too narrow or closed, since the structure was relaxed without one, which can move the bonds that set it.", "The undoped crystal's own electrons and holes change the coefficient by 10 μV/K or more up to 10²¹ per cm³ at 300 K, up to 10²¹ at 600 K and up to 10²¹ at 900 K, and the second set's often at heavier doping and lower temperature too. Those values hang on the overlap, and on giving electrons and holes the same relaxation time.", "The undoped values hang on the overlap, and the coefficient above all on the assumption that electrons and holes have the same relaxation time.", "The values without an axis are for grains of all orientations side by side. In so low a symmetry the axes are the conductivity's principal ones, which are found anew at each doping and temperature. It can conduct under 5% as well along the second and along the third as it does at best, so the coefficient there is of little use, and a few carriers of the other sign can set it.", "The highest power factor is sought among the dopings of 10¹⁷ to 10²¹ per cm³ that give the coefficient the carriers' own sign, and leave the Fermi level within 0.5 eV of the overlap. At 300, 600 and 900 K it is still rising at one of those limits. At 300, 600 and 900 K its coefficient is under 100 μV/K in size, so the carriers' own conduction of heat would leave a poor thermoelectric."]}, "run_times": {"this_property": ["r²SCAN single point (14 atoms, 32 k-points): 11 s on 4 vCPUs (AMD EPYC).", "r²SCAN single point (14 atoms, 240 k-points): 18 s on 16 vCPUs (AMD EPYC).", "r²SCAN single point with band energies (14 atoms, 120 k-points, bands at 201 k-points): 28 s on 16 vCPUs (AMD EPYC).", "r²SCAN+SOC single point with band energies, 19 runs (14 atoms, 144 k-points): from 32 s (bands at 6 k-points) to 2.8 min (bands at 97 k-points) on 16 vCPUs, summing to 32 min.", "Gaussian-process model of a hybrid's correction to the bands, 3 runs: 1 to 2 s each on 4 vCPUs (AMD EPYC), summing to 5 s.", "HSE06+SOC single point with band energies, 2 runs (14 atoms, 12 k-points, light settings): 18 min (bands at 12 k-points) and 25 min (bands at 18 k-points) on 16 vCPUs (AMD EPYC).", "BoltzTraP2, band interpolation and Boltzmann transport, 4 runs (14 atoms, 14 bands): from 31 s to 75 s (both of those: 1,441 irreducible k-points) on 4 vCPUs (Intel Xeon), summing to 3.9 min.", "BoltzTraP2, band interpolation and search for valleys (14 atoms, 14 bands, 571 irreducible k-points): 16 s on 4 vCPUs (Intel Xeon).", "Together these used 20 vCPU-hours."]}}